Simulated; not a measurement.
{"formula": "SrFeNiAs2", "space_group": "I-4m2", "property": "magnetic ground state among collinear orders", "method": {"name": "r²SCAN", "program": "dft", "known_error": "On metals of V to Ni other than oxides and halides in our tests, it told rightly whether a magnet has a net moment or is an antiferromagnet in 82 of 96, made strong magnets' net moments 14% too large on average, and gave moments to 13 of 22 that have no magnetic order. Its competing phases and elements may have used one too. Put on one zero, their energies agreed within 0.13 meV per atom in nine of ten, but about one magnetic run in fifty ended in another state."}, "notes": ["The moments are spins alone, and a site's is that within a sphere whose radius is about 0.4 of its atom's shortest bond.", "Plain r²SCAN's moments in the antiferromagnetic metals that we tested were about right where the measured ones are large, but 1 to 2 μB too high where those are about 2 μB or less. Plain r²SCAN also gives moments, small or large, to many metals that have no magnetic order."], "caution": "Some of these results are doubtful; see the notes after them.", "values": {"magnetic_order": "antiferromagnetic", "kind_of_order_is_decided_in_this_method": true, "net_moment_μB_per_formula_unit": 0.0, "site_moments_μB": {"Fe": [2.67, -2.67]}, "list_of_orders": [{"order": "the ground state's order (spins opposed in all of the Fe–Fe pairs at 4.05 Å and half at 6.41 Å)", "energy_meV_per_magnetic_atom": -214}, {"order": "spins opposed in half of the Fe–Fe pairs at 4.05 Å and half at 6.41 Å", "energy_meV_per_magnetic_atom": -60}, {"order": "parallel spins", "energy_meV_per_magnetic_atom": 0}, {"order": "spins opposed in none of the Fe–Fe pairs at 4.05 Å and all at 6.41 Å", "energy_meV_per_magnetic_atom": 8.8}]}, "structure": {"cell": {"a": 4.017, "c": 11.758}, "sites": [["Sr", "2a", 0, 0, 0], ["Fe", "2c", 0, 0.5, 0.25], ["Ni", "2d", 0, 0.5, 0.75], ["As", "4e", 0, 0, 0.3563]], "relaxed_in": "r²SCAN", "starting_structure": "a calculated one from the Open Quantum Materials Database"}, "ground_state": {"method": "r²SCAN", "program": "dft", "energy_above_hull_meV_per_atom": 0}, "notes_on_the_results": {"notes": ["By their coarse meshes of k-points, the list's energies can be several meV off.", "Spins are opposed in all of the Fe–Fe pairs at 4.02 Å and in none at 5.68 Å. The spins form alternating (110) layers, 2.8 Å apart.", "This is the lowest state found from five collinear starts. The list's distances and energies, per Fe, are from rougher runs with fewer k-points, on the structure relaxed from parallel spins. With the two compared states relaxed and with the full k-points, this state lies 226 meV per Fe below parallel spins. The list leaves out the state without moments, which lies at +668."]}}